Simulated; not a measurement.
{"formula": "Mg2MnPd6", "space_group": "P4_2/mnm", "property": "electric field gradients and quadrupole couplings", "method": {"name": "r²SCAN", "program": "our DFT code", "known_error": "In our tests on 74 crystals, none a known magnet or with a U, 83 quadrupole couplings lay typically 10% from the measured ones, but small ones can be far off, and in four salts with nearly degenerate d orbitals Fe's Mössbauer splittings were mostly 1.6 to 3 times too large."}, "notes": ["The gradients are for atoms at rest. Vzz is the tensor's principal value of largest size. A coupling is the size of eQVzz/h, for the isotope's tabulated quadrupole moment Q (Stone, IAEA, INDC(NDS)-0833, 2021). A site's number counts its element's sites in the structure's order.", "The gradients are those of the magnetic state, whose order, uneven filling of the orbitals or slight distortion can give a site a gradient or an asymmetry that the structure's symmetry forbids. Where it makes a site's atoms differ, the largest is given. An NQR line leaves out the hyperfine field of that order, which would split it.", "The remaining notes are on the crystal's structure and ground state.", "r²SCAN can give a metal moments that are too large, or that the real one lacks, and can choose the wrong order."], "caution": "Some of these results are doubtful; see the notes after them.", "values": {"sites": {"Mg": {"Vzz_1e21_V_per_m2": -0.28, "asymmetry": 0.72, "isotope": "25Mg", "quadrupole_coupling_size_MHz": 1.36, "highest_NQR_line_MHz": 0.376}, "Mn": {"Vzz_1e21_V_per_m2": 1.44, "asymmetry": 0.73, "Vzz_axis": "at right angles to c", "isotope": "55Mn", "quadrupole_coupling_size_MHz": 11.5, "highest_NQR_line_MHz": 3.18}, "Pd1": {"Vzz_1e21_V_per_m2": -3.53, "asymmetry": 0.72, "isotope": "105Pd", "quadrupole_coupling_size_MHz": 56.3, "highest_NQR_line_MHz": 15.6}, "Pd2": {"Vzz_1e21_V_per_m2": 2.84, "asymmetry": 0.1, "isotope": "105Pd", "quadrupole_coupling_size_MHz": 45.3, "highest_NQR_line_MHz": 13.6}}}, "structure": {"cell": {"a": 8.151, "c": 4.104}, "sites": [["Mg", "4f", 0.3072, 0.3072, 0], ["Mn", "2a", 0, 0, 0], ["Pd", "4g", 0.3606, 0.6394, 0], ["Pd", "8i", 0.0197, 0.6706, 0]], "relaxed_in": "r²SCAN", "starting_structure": "a calculated one from the Alexandria database"}, "ground_state": {"method": "r²SCAN", "program": "our DFT code", "energy_above_hull_meV_per_atom": 20, "magnetic_order": "ferromagnetic", "kind_of_order_is_decided_in_this_method": false}, "notes_on_the_results": {"notes": ["By Löwdin's projections, Mn's d orbitals hold 5.46 electrons, and dxy + dx²−y² − (dxz + dyz)/2 − dz² is +0.01, with z along the axis of Vzz. These counts move charge from anions to cations, so they compare only between sites with like neighbours, and to about 0.03 electron. A positive imbalance makes Vzz more positive, but uneven p orbitals, which aren't counted, often outweigh it.", "The gradient at Pd1 and Pd2 is what is left of large parts that cancel. In our repeats of gradients over 0.3 × 10²¹ V/m² that passed our other checks, our DFT code's and VASP's sizes differed by over a quarter at 3 of 36 sites of Pd and 12 of 55 of Pt.", "At Mg, Pd1 and Pd2, a coarser mesh of k-points may change the gradient by up to a quarter, or by 0.04 × 10²¹ V/m² where it is small.", "The remaining notes are on the crystal's structure and ground state.", "The magnetic order is undecided, since the lowest states are too close to rank with confidence."]}, "run_times": {"this_property": ["Our DFT code, r²SCAN single point with electric field gradients, 2 runs (18 atoms, spin-polarised): 42 s (350 k-points) and 68 s (704 k-points) on 16 vCPUs (AMD EPYC).", "Our DFT code, r²SCAN single point (18 atoms, 350 k-points, spin-polarised): 49 s on 16 vCPUs (AMD EPYC).", "Together these used 42 vCPU-minutes."]}}